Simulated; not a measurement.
{"formula": "Ba2SnBi2", "space_group": "Cmc2_1", "property": "electric field gradients and quadrupole couplings", "method": {"name": "r²SCAN+rVV10", "program": "dft", "known_error": "In our tests on 74 crystals, 83 quadrupole couplings of various elements lay typically 10% from the measured ones, and within 25% four times in five, though small ones can be far off."}, "notes": ["The gradients are for atoms at rest. Vzz is the tensor's principal value of largest size. A coupling is the size of eQVzz/h, for the isotope's tabulated quadrupole moment Q (Stone, IAEA, INDC(NDS)-0833, 2021, and for Bi arXiv:2503.19488). A site's number counts its element's sites in the structure's order. The gradients are calculated with harder PAW data than usual, which can change the gradients at elements other than Bi by about a tenth.", "Spin–orbit coupling is left out, which can move the gradients at and beside Sn and Bi. In our tests it moved some heavy elements' by next to nothing, and Bi's in Bi₂Se₃ by over half.", "The remaining notes are on the crystal's structure and ground state.", "Without spin–orbit coupling, the gap in r²SCAN+rVV10 of a compound of Pb, Bi or Po can be far wider than the real one, as it is in PbTe and Bi₂Te₃.", "With spin–orbit coupling a gap in r²SCAN+rVV10 is usually too narrow, so it needn't be nearer the real one than the gap without."], "structure": {"cell": {"a": 4.702, "b": 22.546, "c": 7.479}, "sites": [["Ba", "4a", 0, 0.0337, 0], ["Ba", "4a", 0, 0.1952, 0.3296], ["Sn", "4a", 0, 0.3927, 0.2105], ["Bi", "4a", 0, 0.1858, 0.8106], ["Bi", "4a", 0, 0.4205, 0.8276]], "relaxed_in": "r²SCAN+rVV10", "starting_structure": "a calculated one from the Alexandria database"}, "values": {"sites": {"Ba1": {"Vzz_1e21_V_per_m2": 9.47, "asymmetry": 0.12, "isotope": "137Ba", "quadrupole_coupling_size_MHz": 54.0, "highest_NQR_line_MHz": 27.1}, "Ba2": {"Vzz_1e21_V_per_m2": 0.81, "asymmetry": 0.62, "isotope": "137Ba", "quadrupole_coupling_size_MHz": 4.6, "highest_NQR_line_MHz": 2.45}, "Sn": {"Vzz_1e21_V_per_m2": -13.5, "asymmetry": 0.04}, "Bi1": {"Vzz_1e21_V_per_m2": -65.3, "asymmetry": 0.44, "Vzz_axis": "at 86° to its shortest bond (to Sn)", "isotope": "209Bi", "quadrupole_coupling_size_MHz": 666, "highest_NQR_line_MHz": 109}, "Bi2": {"Vzz_1e21_V_per_m2": 61.7, "asymmetry": 0.19, "Vzz_axis": "towards a neighbouring Sn", "isotope": "209Bi", "quadrupole_coupling_size_MHz": 630, "highest_NQR_line_MHz": 105}}}, "ground_state": {"method": "r²SCAN+rVV10", "program": "dft", "energy_above_hull_meV_per_atom": 36, "magnetic_order": "none"}, "notes_on_the_results": {"notes": ["By Löwdin's projections, Bi1's p orbital along the axis of Vzz holds 1.43 electrons, and the two across it 1.09 each on average; Bi2's p orbital along the axis of Vzz holds 1.04 electrons, and the two across it 1.35 each on average. These counts move charge from anions to cations, so they compare only between sites with like neighbours, and to about 0.03 electron. In our tests such counts followed large changes of a gradient, but not always those of about 10%.", "The remaining notes are on the crystal's structure and ground state.", "Spin–orbit coupling takes the ground state's density of states at the Fermi level from 0.00 to 0.03 per eV per atom."]}, "run_times": {"this_property": ["r²SCAN+rVV10 single point with electric field gradients (10 atoms, 135 k-points, 800 eV cutoff): 4.6 min on 4 vCPUs (Intel Xeon).", "r²SCAN+rVV10 single point (10 atoms, 135 k-points): 90 s on 4 vCPUs (Intel Xeon).", "Together these used 24 vCPU-minutes."]}}